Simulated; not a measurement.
{"formula": "Ag3VO4", "space_group": "Pmn2_1", "property": "spin–orbit splittings at the band edges", "method": {"name": "r²SCAN with spin–orbit coupling", "program": "dft", "known_error": "In our tests on 11 semiconductors with no atom heavier than tellurium, r²SCAN's split-off energies were typically 5% under the measured ones (in Carrier and Wei, arXiv:cond-mat/0403409), while its gaps are usually too narrow, and its spin splittings have had only one test against measurement (Sakano et al., arXiv:1205.3005)."}, "notes": ["The bands, and so the gap, were made self-consistent with spin–orbit coupling, with no atom moved.", "Coordinates of k are in the reciprocal axes of the conventional cell.", "The remaining notes are on the crystal's structure and ground state.", "r²SCAN puts Cu's and Ag's filled d levels too high, so such a compound's gap is typically 0.8 to 1.5 eV too narrow, and can close."], "caution": "Some of these results are doubtful; see the notes after them.", "structure": {"cell": {"a": 6.815, "b": 5.54, "c": 6.216}, "sites": [["Ag", "2a", 0, 0.1823, 0], ["Ag", "4b", 0.2081, 0.7013, 0.0076], ["V", "2a", 0, 0.8273, 0.5543], ["O", "2a", 0, 0.1245, 0.6394], ["O", "2a", 0, 0.8218, 0.2812], ["O", "4b", 0.21, 0.6838, 0.6485]], "relaxed_in": "r²SCAN", "starting_structure": "a calculated one from the Alexandria database"}, "values": {"r²SCAN_gap_without_the_coupling_eV": 1.09, "r²SCAN_gap_with_the_coupling_eV": 1.06, "valence_top_at": "near k = (0.38, 0.5, 0)", "conduction_bottom_at": "Γ", "valence_spin_splitting_meV": 13, "conduction_spin_splitting_meV": 0, "conduction_spin_splitting_coefficient_α_eV_Å": 0.05}, "ground_state": {"method": "r²SCAN", "program": "dft", "energy_above_hull_meV_per_atom": 21, "magnetic_order": "none"}, "notes_on_the_results": {"notes": ["r²SCAN's gap with the coupling, 1.06 eV, is well under HSE06's with spin–orbit coupling, 2.07, which can make the spin splittings many times too large.", "Without the coupling, neither edge is a threefold level that lies clear of the other bands, so no split-off energy is given.", "Spins at the valence edge: the band's two branches lie 13 meV apart. The edge lies 0.115 Å⁻¹ from the zone-boundary point k = (0.5, 0.5, 0), where time reversal makes them meet, and 22 meV higher than the band there. That is more than the splitting, so the edge has been moved by something else, and no linear coefficient describes it.", "Spins at the conduction edge: the band's two branches lie within 1 meV of each other. Near Γ they part by 2αk, with a linear coefficient α of 0.05 eV Å across [0 0 1] and next to nothing along it. The spins circle round the point at right angles to k, in Rashba's pattern. Their component along any one axis makes up at most 51% of their squared length, with each direction of k weighted by its splitting squared. Rashba's pattern makes up 100% of the spins' squared length, with the same weights.", "The remaining notes are on the crystal's structure and ground state.", "The crystal lies 21 meV per atom above another structure of this formula, a measured one (COD 4001677) in space group C2/c."]}, "run_times": {"this_property": ["r²SCAN+SOC single point with band energies (16 atoms, 48 k-points, with a search for the band edges over many further k-points): 55 s on 16 vCPUs (AMD EPYC)."]}}